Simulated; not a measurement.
{"formula": "Ta5Ni", "space_group": "C2/m", "property": "relaxed structure and formation energy", "method": {"name": "r²SCAN", "program": "dft", "known_error": "On alloys and other crystals with few anions or none in our tests, it missed measured formation enthalpies by 0.05 eV per atom and volumes by 1.5% on average. Its competing phases and elements may have used any of our builds. Put on one zero, their energies agreed within 0.13 meV per atom in nine of ten, but about one magnetic run in fifty ended in another state."}, "notes": ["A learned potential took the relaxation's first steps, and DFT finished it. No distortion of lower symmetry was looked for, except any that an order of spins or orbitals brings, so the crystal may be unstable against one.", "The values with spin–orbit coupling rest on a further run, with no atom moved. All the others leave it out.", "The hull is built from a list of measured and predicted phases of these elements, in the same method. Most of those were relaxed by a learned potential and then loosely by DFT, which in a few left the potential's cell as it was.", "In our tests the cohesive energies of 22 transition metals missed by 0.4 eV per atom on average, and a compound carries its elements' errors in proportion.", "The states at the Fermi level are averaged over about 0.1 eV.", "A label such as Ta1 counts that element's sites, in the structure's order.", "The formation energy is relative to bcc Ta and ferromagnetic fcc Ni."], "values": {"formation_energy_eV_per_atom": -0.023, "energy_above_hull_meV_per_atom": 108, "cohesive_energy_eV_per_atom": 7.43, "band_gap_eV": 0.0, "states_at_fermi_level_per_eV_per_atom": 0.8, "unenhanced_sommerfeld_coefficient_mJ_per_K2_per_mol_of_atoms": 1.88, "density_g_per_cm3": 15.82, "volume_Å3_per_atom": 16.86, "magnetic_order": "none", "formation_energy_with_spin_orbit_eV_per_atom": -0.026, "band_gap_with_spin_orbit_eV": 0.0, "states_at_fermi_level_with_spin_orbit_per_eV_per_atom": 0.8, "dimensions_of_bonding": 3, "is_polar": false, "nearest_neighbours_Å": {"Ta–Ni": 2.76, "Ta–Ta": 2.78}, "neighbours": {"Ta1": "12 Ta (8 at 2.78 to 2.81 and 4 at 3.27 to 3.31 Å) and 2 Ni at 3.13 Å", "Ta2": "2 Ni at 2.76 Å and 12 Ta at 2.81 to 3.31 Å", "Ta3": "3 Ni (2 at 2.76 and 1 at 3.30 Å) and 11 Ta at 2.78 to 3.31 Å", "Ni": "12 Ta (8 at 2.76, 2 at 3.13 and 2 at 3.30 Å) and 2 Ni at 3.31 Å"}, "lowest_mixture_of_other_formulas": [{"formula": "Ta2Ni", "space_group": "I4/mcm", "share_of_atoms": 0.5, "formation_energy_eV_per_atom": -0.253, "structure_is_from": "the Materials Project"}, {"formula": "Ta", "space_group": "P-42_1m", "share_of_atoms": 0.5, "formation_energy_eV_per_atom": -0.01, "lies_below_the_elements_reference": true, "structure_is_from": "the Materials Project"}], "energy_above_that_mixture_meV_per_atom": 108}, "structure": {"cell": {"a": 10.256, "b": 3.315, "c": 6.267, "beta": 108.3}, "sites": [["Ta", "2a", 0, 0, 0], ["Ta", "4i", 0.3362, 0, 0.1735], ["Ta", "4i", 0.3387, 0, 0.6654], ["Ni", "2c", 0, 0, 0.5]], "relaxed_in": "r²SCAN", "before_relaxation": {"source": "a calculated one from the Alexandria database", "space_group": "C2/m", "cell": {"a": 10.298, "b": 3.338, "c": 6.308, "beta": 108.14}, "sites": [["Ta", "2a", 0, 0, 0], ["Ta", "4i", 0.3359, 0, 0.1729], ["Ta", "4i", 0.3384, 0, 0.6653], ["Ni", "2c", 0, 0, 0.5]]}}, "notes_on_the_results": {"notes": ["Another structure of this formula, one from the Materials Project in space group Fd-3m, lies 139 meV per atom above the crystal.", "No lower state came from starting with parallel or opposed spins."]}, "run_times": {"relaxation_and_ground_state": ["The learned potential PET-OMat, first guess at the structure, which DFT may not use (6 atoms): 15 s on 4 vCPUs (AMD EPYC).", "r²SCAN single point, 13 runs: from 7 s (6 atoms, 392 k-points, light settings) to 92 s (12 atoms, 240 k-points, spin-polarised, light settings) on 4 vCPUs, summing to 6.1 min.", "r²SCAN relaxation (6 atoms, 432 k-points, 5 steps): 20 s on 4 vCPUs (Intel Xeon 6975P-C).", "r²SCAN single point with band energies (6 atoms, 525 k-points, bands at 577 k-points): 46 s on 4 vCPUs (Intel Xeon Platinum 8488C).", "r²SCAN single point with density of states (6 atoms, 225 k-points, 1,800-point k-mesh for the density of states): 13 s on 4 vCPUs (AMD EPYC 9R45).", "r²SCAN+SOC single point with density of states (6 atoms, 225 k-points, 1,800-point k-mesh for the density of states): 2.5 min on 4 vCPUs (Intel Xeon Platinum 8175M).", "Together these used 41 vCPU-minutes."]}}